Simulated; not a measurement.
{"material": "P-6m2 NbN(10-11) on R-3m Bi₄Se₃(0001)", "family": "joints between two conductors", "design": {"substrate": "Bi4Se3", "film": "NbN P-6m2", "fit": 1}, "method": "One abrupt interface between two stoichiometric slabs in vacuum, at 0 K, with the film strained to the substrate. Indices are on the axes of each space group's standard setting. Each crystal was relaxed beforehand in r²SCAN+rVV10 in VASP. The learned potential PET-MAD ranked its faces and endings, and with D3 chose the arrangement, and but for magnetic metals and some other magnets set the film's thinning and inner displacements and each slab's far face, which DFT holds as they are. r²SCAN+rVV10 in our DFT code (PAW, 480 eV, dipole correction) relaxed up to 6 Å on each side of the interface, and the same atoms of each slab alone, for up to three pairs of endings. The values are those of the pair with the highest work of separation less the cost of its two cuts, which is the potential's less what the bare slabs gain in DFT.", "check_against_measurements": {"summary": "The works were compared with published values for 30 pairs. The 6 pairs of solid elements, whose values rest on estimated surface energies, were 0.27 J/m² off (root mean square), but the 24 of a metal on a carbide, nitride or boride, mostly measured as liquid drops and then raised by 28% (the median by which the solid metals' calculated surface energies exceed their liquids' measured surface tensions), were 1.3 J/m² too high on average, and their differences hardly beat predicting none (1.15 against 1.26 J/m²). The work functions of 41 faces, nearly all of elements, were 0.31 eV off, and 0.11 eV too low on average. Works between other compounds, and the distance, are unchecked. About a fifth of the library was added after this comparison: most of its magnets, ordered alloys and semimetals, every crystal of over 24 atoms, and those with Pr, Nd or a noble gas.", "properties": {"work of separation": {"bar": "missed, with an error in a change of 1.18 J/m², against a bar of 0.45 and 1.44 for predicting no change", "least_change_taken_as_resolved": "1.45 J/m²"}, "contact potential": {"bar": "missed, with an error in a change of 0.41 eV, against a bar of 0.30 and 0.82 for predicting no change", "least_change_taken_as_resolved": "0.45 eV"}}}, "warnings": ["Nothing tests how far the two crystals would react in time, or whether this interface could be grown. Other faces, endings or oxygen contents can give very different values."], "caution": "Some of these results are doubtful; see the notes after them.", "substrate": {"formula": "Bi4Se3", "space_group": "R-3m", "lattice_lengths_A": [4.275, 4.275, 40.73], "face": "(0001)", "cells_in_the_ending": 1, "outer_planes_before_relaxing": "Se, Bi at 1.5 Å", "on_the_relaxed_bare_face": "each element's outermost atom lies at a depth of 0.0 Å for Se and 1.5 Å for Bi", "bare_work_function_eV": 5.01}, "film": {"formula": "NbN", "space_group": "P-6m2", "lattice_lengths_A": [2.948, 2.948, 2.873], "face": "(10-11)", "cells_in_the_ending": 1, "outer_planes_before_relaxing": "Nb, N at 0.3 Å, Nb at 1.9 Å, N at 2.2 Å", "on_the_relaxed_bare_face": "each element's outermost atom lies at a depth of 0.0 Å for Nb and 0.4 Å for N", "note": "The lattice lengths are the unstrained crystal's, and the bare levels the strained film's.", "bare_work_function_eV": 4.18}, "fit": "6 cells of NbN(10-11) on 4 of Bi₄Se₃(0001), with [10-1-2] along [10-10], in 63.3 Å² and 112 atoms; the film is strained by −3.3% and −3.7% in the plane and +1.9% along its normal", "values": {"work_of_separation_J_per_m2": 2.6, "shortest_distance_across_A": 2.58, "contact_potential_eV": -0.83}, "standard_errors": {}, "definitions": {"work_of_separation_J_per_m2": "The energy to part the interface into two relaxed slabs, with the film still strained.", "shortest_distance_across_A": "The shortest distance between an atom of the substrate and one of the film.", "contact_potential_eV": "The film's work function less the substrate's, on the bare faces that join."}, "search": ["the learned potential PET-MAD, with D3's dispersion, relaxed 32 placings of 2 pairs of endings, and has a work of separation of 2.49 J/m² for this one", "Bi₄Se₃ ends, before relaxing and in one cell of its face, in Se, Bi at 1.5 Å", "NbN ends, before relaxing and in one cell of its face, in Nb, N at 0.3 Å, Nb at 1.9 Å, N at 2.2 Å"], "other_endings": ["in the same DFT with Bi₄Se₃ ending in Bi, Bi at 1.7 Å, which ranks 1.13 J/m² behind: contact potential −0.25 eV and work of separation 1.47 J/m², with a bare work function of 4.43 eV for Bi₄Se₃ and Nb–Bi nearest across (its joined cell's furthest atom, of Bi, moved 0.29 Å)"], "bonding": "shortest distance across 2.58 Å (Nb–Se, the film's atom first); contacts within 1.17 times their covalent radii and 0.7 Å of both atoms' shortest: Nb–Se 12.6 per nm² at 2.58–2.75 Å, Nb–Bi 4.7 per nm² at 3.03–3.21 Å", "structure": {"cell_A": [[0.0, 7.404, 0.0], [-8.55, 0.0, 0.0], [0.0, 0.0, 38.4]], "symbols": "Bi Bi Se Bi Se Bi Se Bi Bi Se Bi Se Bi Se Bi Bi Se Bi Se Bi Se Bi Bi Se Bi Se Bi Se N Nb N Nb N Nb N Nb N Nb N Nb N Nb N Nb N Nb N Nb N Nb N Nb N Nb N Nb N Nb N Nb N Nb N Nb N Nb N Nb N Nb N Nb N Nb N Nb N Nb N Nb N Nb N Nb N Nb N Nb N Nb N Nb N Nb N Nb N Nb N Nb N Nb N Nb N Nb N Nb N Nb N Nb", "substrate_atoms": 28, "positions_from_the_learned_potential_A": [[-2.14, 1.23, 6.5], [-6.41, 3.7, 8.25], [-4.27, 2.47, 10.85], [-2.14, 1.23, 12.35], [-4.23, 0.04, 14.22], [-4.23, 2.64, 15.72], [-2.22, 1.04, 17.77], [-4.27, 4.94, 6.5], [-8.55, 0.0, 8.25], [-6.41, 6.17, 10.85], [-4.27, 4.94, 12.35], [-6.32, 3.63, 14.22], [-6.85, 5.67, 17.43], [-3.92, 4.72, 17.78], [-6.41, 1.23, 6.5], [-2.14, 3.7, 8.25], [-8.55, 2.47, 10.85], [-6.41, 1.23, 12.35], [-0.12, 7.33, 14.13], [-7.99, 1.3, 17.42], [-5.21, 0.9, 17.84], [-8.55, 4.94, 6.5], [-4.27, 0.0, 8.25], [-2.14, 6.17, 10.85], [-8.55, 4.94, 12.35], [-2.13, 3.75, 14.17], [-2.13, 6.28, 15.76], [-0.75, 4.43, 17.74], [-2.35, 1.45, 31.9], [-0.92, 2.95, 31.65], [-2.35, 3.46, 30.03], [-2.35, 1.35, 29.73], [-0.93, 1.83, 28.09], [-2.35, 3.41, 27.77], [-0.93, 3.89, 26.15], [-0.93, 1.77, 25.83], [-2.35, 2.26, 24.21], [-0.93, 3.84, 23.89], [-0.93, 0.62, 22.27], [-2.36, 2.21, 21.92], [-0.93, 2.67, 20.39], [-8.03, 4.29, 19.98], [-3.78, 5.15, 31.9], [-2.35, 6.65, 31.65], [-3.78, 7.16, 30.03], [-3.78, 5.05, 29.73], [-2.35, 5.53, 28.09], [-3.78, 7.11, 27.77], [-2.35, 0.19, 26.15], [-2.35, 5.48, 25.83], [-3.78, 5.96, 24.21], [-2.35, 0.14, 23.89], [-2.36, 4.32, 22.27], [-3.77, 5.9, 21.92], [-2.35, 6.36, 20.37], [-0.9, 0.56, 19.98], [-5.2, 1.45, 31.9], [-3.77, 2.95, 31.65], [-5.2, 3.46, 30.03], [-5.2, 1.35, 29.73], [-3.78, 1.83, 28.09], [-5.2, 3.41, 27.77], [-3.78, 3.89, 26.15], [-3.78, 1.77, 25.83], [-5.2, 2.26, 24.21], [-3.78, 3.84, 23.88], [-3.78, 0.62, 22.26], [-5.2, 2.21, 21.91], [-3.78, 2.68, 20.37], [-2.35, 4.26, 19.88], [-6.63, 5.15, 31.9], [-5.2, 6.65, 31.65], [-6.63, 7.16, 30.03], [-6.63, 5.05, 29.73], [-5.2, 5.53, 28.09], [-6.63, 7.11, 27.77], [-5.2, 0.19, 26.15], [-5.2, 5.48, 25.83], [-6.63, 5.96, 24.22], [-5.2, 0.14, 23.89], [-5.2, 4.32, 22.26], [-6.63, 5.91, 21.95], [-5.2, 6.37, 20.41], [-3.76, 0.57, 19.92], [-8.05, 1.45, 31.9], [-6.62, 2.95, 31.65], [-8.05, 3.46, 30.03], [-8.05, 1.35, 29.73], [-6.63, 1.83, 28.09], [-8.05, 3.41, 27.77], [-6.63, 3.89, 26.15], [-6.63, 1.77, 25.83], [-8.05, 2.26, 24.22], [-6.63, 3.84, 23.89], [-6.62, 0.62, 22.27], [-8.05, 2.2, 21.93], [-6.63, 2.69, 20.39], [-5.24, 4.3, 19.94], [-0.93, 5.15, 31.9], [-8.05, 6.65, 31.65], [-0.93, 7.16, 30.03], [-0.93, 5.05, 29.73], [-8.05, 5.53, 28.09], [-0.93, 7.11, 27.77], [-8.05, 0.19, 26.15], [-8.05, 5.48, 25.83], [-0.93, 5.96, 24.22], [-8.05, 0.14, 23.89], [-8.06, 4.32, 22.28], [-0.94, 5.9, 21.94], [-8.07, 6.38, 20.45], [-6.66, 0.54, 19.97]], "relaxed_positions_A": [[-2.14, 1.23, 6.5], [-6.41, 3.7, 8.25], [-4.27, 2.47, 10.85], [-2.14, 1.23, 12.35], [-4.24, 0.02, 14.24], [-4.22, 2.61, 15.69], [-2.22, 1.0, 17.77], [-4.27, 4.94, 6.5], [-8.55, 0.0, 8.25], [-6.41, 6.17, 10.85], [-4.27, 4.94, 12.35], [-6.32, 3.63, 14.27], [-6.88, 5.75, 17.39], [-3.96, 4.69, 17.8], [-6.41, 1.23, 6.5], [-2.14, 3.7, 8.25], [-8.55, 2.47, 10.85], [-6.41, 1.23, 12.35], [-0.11, 7.32, 14.15], [-8.01, 1.3, 17.39], [-5.22, 0.9, 17.84], [-8.55, 4.94, 6.5], [-4.27, 0.0, 8.25], [-2.14, 6.17, 10.85], [-8.55, 4.94, 12.35], [-2.09, 3.74, 14.17], [-2.11, 6.23, 15.75], [-0.76, 4.39, 17.75], [-2.37, 1.51, 31.97], [-0.94, 3.01, 31.72], [-2.37, 3.52, 30.11], [-2.37, 1.41, 29.8], [-0.95, 1.89, 28.17], [-2.37, 3.47, 27.84], [-0.95, 3.95, 26.23], [-0.95, 1.84, 25.9], [-2.37, 2.32, 24.27], [-0.95, 3.9, 23.95], [-0.95, 0.67, 22.32], [-2.38, 2.27, 21.99], [-0.95, 2.72, 20.46], [-8.05, 4.34, 20.03], [-3.8, 5.22, 31.97], [-2.37, 6.71, 31.72], [-3.8, 7.22, 30.11], [-3.8, 5.11, 29.8], [-2.37, 5.59, 28.17], [-3.8, 7.17, 27.84], [-2.37, 0.25, 26.23], [-2.37, 5.54, 25.9], [-3.8, 6.02, 24.27], [-2.37, 0.2, 23.95], [-2.38, 4.37, 22.32], [-3.79, 5.96, 21.99], [-2.37, 6.4, 20.44], [-0.93, 0.62, 20.06], [-5.22, 1.51, 31.97], [-3.79, 3.01, 31.72], [-5.22, 3.52, 30.11], [-5.22, 1.41, 29.8], [-3.8, 1.89, 28.17], [-5.22, 3.47, 27.84], [-3.8, 3.95, 26.23], [-3.8, 1.84, 25.9], [-5.22, 2.32, 24.27], [-3.8, 3.9, 23.95], [-3.79, 0.67, 22.31], [-5.22, 2.27, 21.99], [-3.79, 2.72, 20.44], [-2.37, 4.31, 19.95], [-6.65, 5.22, 31.97], [-5.22, 6.71, 31.72], [-6.65, 7.22, 30.11], [-6.64, 5.11, 29.8], [-5.22, 5.59, 28.17], [-6.65, 7.17, 27.84], [-5.22, 0.25, 26.23], [-5.22, 5.54, 25.9], [-6.64, 6.02, 24.28], [-5.22, 0.2, 23.95], [-5.22, 4.37, 22.32], [-6.65, 5.97, 22.02], [-5.22, 6.42, 20.47], [-3.78, 0.62, 20.0], [-8.07, 1.51, 31.97], [-6.64, 3.01, 31.72], [-8.07, 3.52, 30.11], [-8.07, 1.41, 29.8], [-6.65, 1.89, 28.17], [-8.07, 3.47, 27.84], [-6.65, 3.95, 26.23], [-6.65, 1.84, 25.9], [-8.07, 2.32, 24.27], [-6.65, 3.9, 23.96], [-6.65, 0.68, 22.32], [-8.07, 2.27, 22.0], [-6.65, 2.73, 20.45], [-5.25, 4.35, 20.01], [-0.95, 5.22, 31.97], [-8.07, 6.71, 31.72], [-0.95, 7.22, 30.11], [-0.95, 5.11, 29.8], [-8.07, 5.59, 28.17], [-0.95, 7.17, 27.84], [-8.07, 0.25, 26.23], [-8.07, 5.54, 25.9], [-0.95, 6.02, 24.28], [-8.07, 0.2, 23.96], [-8.07, 4.38, 22.33], [-0.96, 5.96, 22.01], [-8.09, 6.42, 20.5], [-6.68, 0.6, 20.02]], "largest_force_eV_per_A": 0.071}, "notes_on_the_results": {"warnings": ["Bi₄Se₃ has few states at its Fermi level, which its faces, strain or doping can therefore move, and it's calculated without spin–orbit coupling.", "The joined cell has rearranged, moving an atom of Bi in Bi₄Se₃ by 1.9 Å, and another search could end elsewhere.", "The crystals have begun to react or mix, and the values include that. These atoms have lost at least half of their shortest bonds to their own crystal, and are bonded to the other: 1 Bi of Bi₄Se₃ (from Se to Nb).", "In the joined cell, through much of the slab of Bi₄Se₃, some distances between neighbours have changed by about 0.3 Å beyond any strain, so it may no longer have the structure that is named."]}, "run_times": ["structure search with the learned potential PET-MAD and D3 (112 atoms): 258 s on 16 vCPUs (AMD EPYC).", "r²SCAN+rVV10 relaxation of a slab in our DFT code, 5 runs (28 to 112 atoms): 17 to 288 s each on 16 vCPUs (AMD EPYC).", "r²SCAN+rVV10 single point of a slab in our DFT code, 2 runs (112 atoms): 336 to 745 s each on 60 vCPUs (Intel Xeon).", "r²SCAN+rVV10 single point of a slab in our DFT code, 3 runs (28 to 84 atoms): 32 to 237 s each on 16 vCPUs (AMD EPYC, Intel Xeon)."]}